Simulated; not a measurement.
{"formula": "KBaTaS4", "space_group": "P2_1/m", "property": "band gap under pressure", "method": {"name": "r²SCAN+rVV10, from cells of slightly less and more volume with the shape and atoms relaxed, at 0 K", "program": "dft", "known_error": "In our tests of r²SCAN on nine mostly stiff crystals without moments, the gap's dE/d ln V was on average 1.0 eV from the measured one and its dE/dP 7 meV per GPa, though a soft crystal's error per GPa can be many times that."}, "notes": ["The slopes leave out spin–orbit coupling, which can change them.", "The remaining notes are on the crystal's structure and ground state.", "The gap in r²SCAN+rVV10 is typically 20 to 30% too narrow, by our tests."], "caution": "The crystal's structure or ground state is in some doubt; see the notes after the results.", "structure": {"cell": {"a": 7.168, "b": 6.889, "c": 8.779, "beta": 107.77}, "sites": [["K", "2e", 0.2077, 0.25, 0.4278], ["Ba", "2e", 0.2717, 0.25, 0.9485], ["Ta", "2e", 0.7057, 0.25, 0.7909], ["S", "2e", 0.8785, 0.25, 0.0563], ["S", "2e", 0.9086, 0.25, 0.637], ["S", "4f", 0.4993, 0.0081, 0.2581]], "relaxed_in": "r²SCAN+rVV10", "starting_structure": "a calculated one from the Alexandria database"}, "values": {"gap_slope_with_pressure_meV_per_GPa": -58.7, "gap_slope_with_log_volume_eV": 1.16, "least_direct_gap_slope_with_log_volume_eV": 1.01, "hydrostatic_bulk_modulus_GPa": 19.8}, "ground_state": {"method": "r²SCAN+rVV10", "program": "dft", "energy_above_hull_meV_per_atom": 16, "band_gap_eV": 2.85, "band_gap_with_spin_orbit_eV": 2.85, "magnetic_order": "none"}, "notes_on_the_results": {"notes": ["With 2% less and more volume (steps of 0.02 in ln V), and the shape and atoms relaxed, the pressure changes by +0.42 and −0.37 GPa, which is a bulk modulus of 19.8 GPa. Each 1% of volume changes a by 0.34%, b by 0.30% and c by 0.28%, and the angles too.", "The r²SCAN+rVV10 gap changes by −24 meV when squeezed and by +23 meV when stretched, so dE/d ln V is 1.16 eV and dE/dP is −58.7 meV per GPa.", "The least direct gap changes by −21 meV when squeezed and by +20 meV when stretched, so its dE/d ln V is 1.01 eV and its dE/dP is −51.0 meV per GPa.", "The remaining notes are on the crystal's structure and ground state.", "The crystal lies 16 meV per atom above another structure of this formula, one built by analogy with a form of RbBaTaS₄, in space group Pnma."]}, "run_times": {"this_property": ["r²SCAN+rVV10 relaxation in a fixed cell, 9 runs (14 atoms, 96 k-points): from 11 s (3 steps) to 47 s (5 steps) on 16 vCPUs (Intel Xeon), summing to 3.3 min.", "r²SCAN+rVV10 single point with band energies, 3 runs (14 atoms, 24 k-points, bands at 37 k-points): 8 to 9 s each on 16 vCPUs (Intel Xeon), summing to 26 s.", "Together these used 60 vCPU-minutes."]}}